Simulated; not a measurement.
{"molecule": "AlHEt2", "what": "The cross section and rate for the ionisation of diethylhydridoaluminium by electrons, with its polarisability, in the gas", "formula": "C4H11Al", "ligands": {"Et": "ethyl"}, "about": "Each species is calculated as one molecule in vacuum, in its lowest form found. Molecules are chosen to fill series, and some have never been made.", "series": ["The ions of MHEt2, in the gas", "The ions of AlEt2X, in the gas", "The ions of AlHX2, in the gas", "The ions of AlH₃₋ₙEtₙ, in the gas", "The ions of AlHEtₙ, in the gas"], "method": {"structure": "The lowest form found of the neutral, a singlet, from starts that the learned potential OrbMol-v2 proposed. It was relaxed in ωB97X-D3(BJ), in PySCF.", "cross_section": "The binary-encounter-Bethe (BEB) model of Kim and Rudd (Phys. Rev. A 50, 3954), a formula with no fitted constant, on the binding and kinetic energies of Hartree–Fock orbitals from PySCF 2.15.1. Those are in def2-TZVP. The level with the largest share (98%) of the orbital that ωB97X-D3(BJ)'s ion lacks is moved to ωB97M-V's vertical ionisation energy, as is any that lies above that, and the others keep Hartree–Fock's energies, which are often too deep. The rates depend strongly on those levels, so they're rougher than the peak. It's the total over all the ions that a collision gives, but leaves out excitation followed by autoionisation. Orbitals of like energies are listed together. Atoms beyond Ne have that basis uncontracted, and SBKJC core potentials, after Huo and Kim (Chem. Phys. Lett. 319, 576). Ionisation from those cores is left out.", "on_G₀W₀'s_levels": "The same sum, on ωB97X-D3(BJ)'s orbitals in that basis, with their binding energies from PySCF's G₀W₀ (density-fitted, by analytic continuation), and with no level moved. Each estimates a band of the photoelectron spectrum, without spin–orbit coupling, though beyond about 20 eV a real band often breaks up into satellites. Levels that DFT puts deeper than 40 eV only keep DFT's energies, and are marked so. A level's make-up is Löwdin's, in the free atoms' orbitals.", "dipole_and_polarisability": "ωB97M-V without its VV10 term, in PySCF, with all electrons in x2c-TZVPPall and diffuse functions. The polarisability is the electronic part alone, from the dipole in small static fields."}, "checks_against_measurements": ["On 13 measured peak cross sections of main-group molecules (etchants, CO2 and halides of Si, Ga, Ge and Sn), BEB on Hartree–Fock's levels is off by a mean of 1.54 Å² (20.6%), and it misses the limits that were set beforehand (20% in values, 50% in their differences, and 85% of those with the right sign). Its mean signed error is -9.8%, and its largest is 3.71 Å². Its differences between related molecules are 38% off, and 10 of the 11 that are clearly not zero have the right sign. On those 13, BEB on G₀W₀'s levels is off by 22.7%, and misses the limits too. On 7 more (alcohols, oxides of nitrogen and C2H2), which are too few to judge, the two are off by 12.5% and 20.6%, or 16.1% and 19.5% with a rough value for SiMe4.", "The rates, and the cross sections away from the peak, aren't checked.", "On 240 measured photoelectron bands up to 20 eV, of 50 small closed-shell molecules with no metal (matched in order), G₀W₀ is off by a mean of 0.24 eV (1.6%) and at most 1.0 eV, which passes the limit of 3% that was set beforehand. On 58 measured first bands of closed shells, many with heavy atoms, G₀W₀ is off by a mean of 0.15 eV (1.3%) and at most 0.5 eV, which passes the limit of 3% that was set beforehand. Radicals' aren't checked.", "On 16 measured polarisabilities (of hydrides, halides, three metallocenes and OsO4), ωB97M-V is off by a mean of 0.31 Å³ (3.6%), which passes the limit of 6% that was set beforehand, as do its trends. It had no case like this one, so this counts as unchecked."], "vertical_ionisation_energy_eV": {"ωB97M-V": 9.26, "PBE0-D3(BJ)": 8.96, "r²SCAN-D4": 8.77, "B2GP-PLYP-D3(BJ)": 9.2, "CCSD(T)": 9.38}, "Hartree–Fock_orbitals_[binding_eV,kinetic_eV,electrons]": [[10.1, 29.2, 2, "moved to the ionisation energy"], [10.7, 21.6, 2], [13.0, 27.1, 4], [13.2, 22.4, 2], [13.6, 31.4, 2], [13.9, 26.7, 2], [15.4, 24.7, 2], [15.9, 22.2, 4], [15.9, 23.9, 2], [22.3, 32.5, 4], [27.2, 33.9, 4], [304.9, 435.9, 8]], "BEB_cross_section_Å²": {"10 eV": 0.123, "12 eV": 0.647, "15 eV": 2.11, "20 eV": 5.67, "30 eV": 10.6, "50 eV": 14.3, "70 eV": 14.9, "100 eV": 14.3, "200 eV": 11.0, "500 eV": 6.3, "1000 eV": 3.78}, "its_peak": {"eV": 69, "Å²": 14.9}, "BEB_rate_coefficient_for_Maxwellian_electrons_m³_per_s": {"kT = 2 eV": {"value": 3.7e-16, "with_the_methods'_highest_and_lowest_ionisation_energies": [3.6e-16, 4.5e-16]}, "kT = 3 eV": {"value": 3e-15, "with_the_methods'_highest_and_lowest_ionisation_energies": [3e-15, 3.4e-15]}, "kT = 5 eV": {"value": 2e-14, "with_the_methods'_highest_and_lowest_ionisation_energies": [2e-14, 2.1e-14]}, "kT = 10 eV": {"value": 1.1e-13, "with_the_methods'_highest_and_lowest_ionisation_energies": [1e-13, 1.1e-13]}}, "on_G₀W₀'s_levels": {"G₀W₀_levels_[binding_eV,kinetic_eV,electrons,make-up]": [[9.6, 29.9, 2, "71% C 2p"], [10.3, 22.1, 2, "39% H 1s, 39% C 2p"], [12.4, 27.7, 4, "52% C 2p, 46% H 1s"], [12.6, 23.8, 2, "44% C 2p, 39% H 1s"], [12.9, 32.0, 2, "76% C 2p, 21% H 1s"], [13.2, 26.8, 2, "62% C 2p, 23% H 1s"], [14.6, 25.2, 2, "67% C 2p, 27% H 1s"], [14.9, 20.9, 2, "63% C 2p, 24% H 1s"], [15.1, 23.9, 4, "64% C 2p, 31% H 1s"], [20.0, 33.3, 4, "38% C 2s, 36% H 1s"], [23.8, 34.7, 4, "60% C 2s, 29% H 1s"], [279.0, 435.5, 8, "99% C 1s", "DFT's"]], "BEB_cross_section_Å²": {"10 eV": 0.0602, "12 eV": 0.642, "15 eV": 2.47, "20 eV": 6.46, "30 eV": 11.8, "50 eV": 15.7, "70 eV": 16.2, "100 eV": 15.4, "200 eV": 11.8, "500 eV": 6.73, "1000 eV": 4.03}, "its_peak": {"eV": 67, "Å²": 16.2}, "BEB_rate_coefficient_for_Maxwellian_electrons_m³_per_s": {"kT = 2 eV": 4.1e-16, "kT = 3 eV": 3.4e-15, "kT = 5 eV": 2.3e-14, "kT = 10 eV": 1.2e-13}, "agreement": "Its first level, at 9.59 eV, is 4% above ωB97M-V's vertical ionisation energy. Its peak is 9% above that on Hartree–Fock's levels, and its rate at kT = 3 eV is 13% above theirs."}, "in_ωB97M-V": {"dipole_moment_D": 0.67, "mean_polarisability_Å³": 11.8}, "atoms_in_ωB97X-D3(BJ)_Å": "Al 0.000 0.000 0.000; H -1.432 -0.490 0.506; C 1.562 1.980 -1.543; C 0.137 1.607 -1.107; H 1.593 2.894 -2.161; H 2.029 1.174 -2.134; H 2.220 2.153 -0.676; H -0.515 1.477 -1.992; H -0.327 2.447 -0.554; C 1.365 -2.260 1.353; C 1.602 -1.009 0.493; H 0.710 -2.985 0.841; H 2.301 -2.787 1.604; H 0.868 -2.009 2.304; H 2.137 -1.277 -0.438; H 2.295 -0.315 1.008", "run_times": ["ωB97X-D3(BJ) relaxations of a neutral species, with its vibrations, and its single points in four functionals and with spin–orbit coupling, and its ions at that structure, its Hartree–Fock orbitals and its dipole in small fields, in PySCF (16 atoms): 506 s on 4 vCPUs (AMD EPYC).", "ωB97X-D3(BJ) single points of a neutral and its cation, with the neutral's Hartree–Fock orbitals and G0W0 levels, in PySCF (16 atoms): 71 s on 4 vCPUs (Intel Xeon)."]}